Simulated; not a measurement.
{"formula": "CdBeTe2", "space_group": "Pmc2_1", "property": "Bader charges", "method": {"name": "r²SCAN+rVV10, with Bader's analysis of the density", "program": "our DFT code", "known_error": "In our tests on over 100 crystals, our DFT code's and VASP's mean charges of an element differed by 0.01 e in the median, and by about 0.3 e at most, in perchlorates, where our DFT code's match a calculation with all the electrons."}, "notes": ["A Bader charge is not an oxidation state: in a salt it's usually smaller, and in an alloy it also counts how the atoms share the space.", "Our own script averages the atoms' charges, and gives any maximum of the density on a bond between two like atoms of a non-metal or metalloid to those atoms.", "The values leave out spin–orbit coupling.", "The remaining notes are on the crystal's structure and ground state.", "The gap in r²SCAN+rVV10 is typically 20 to 30% too narrow, by our tests.", "With spin–orbit coupling a gap in r²SCAN+rVV10 is usually too narrow, so it needn't be nearer the real one than the gap without."], "structure": {"cell": {"a": 4.213, "b": 7.512, "c": 7.067}, "sites": [["Cd", "2a", 0, 0.1721, 0], ["Be", "2b", 0.5, 0.343, 0.4931], ["Te", "2a", 0, 0.1895, 0.3964], ["Te", "2b", 0.5, 0.3661, 0.8405]], "relaxed_in": "r²SCAN+rVV10", "starting_structure": "a calculated one from the Alexandria database"}, "values": {"mean_charges_e": {"Cd": 0.58, "Be": 1.55, "Te": -1.07}, "mean_basin_volumes_Å3": {"Cd": 23.5, "Be": 3.2, "Te": 42.6}}, "ground_state": {"method": "r²SCAN+rVV10", "program": "our DFT code", "energy_above_hull_meV_per_atom": 40, "magnetic_order": "none"}, "notes_on_the_results": {"notes": ["The remaining notes are on the crystal's structure and ground state.", "Another structure of this formula, one built by analogy in space group I-42d, lies 22 meV per atom below the crystal."]}, "run_times": {"this_property": ["Our DFT code, r²SCAN+rVV10 single point with Bader charges (8 atoms, 168 k-points): 25 s on 4 vCPUs (AMD EPYC)."]}}